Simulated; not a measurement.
{"formula": "Cs3Cu2NpCl9", "space_group": "P-3m1", "property": "magnetic ordering temperature, exchange couplings and magnons", "method": {"name": "r²SCAN+U+rVV10 (U = 3 eV on Cu) fit to collinear orders' energies, with a classical Monte Carlo", "program": "The DFT code and UppASD 6.0.2", "known_error": "Our tests had too few crystals with such spins to give its error."}, "notes": ["These values belong to the calculated collinear order, which may well not be the real one, and another order would have others.", "The couplings are from the energies of collinear orders, with the relaxed crystal held. 6 runs were made, in cells of up to 30 atoms. The k-meshes have 24 to 36 points.", "The Curie–Weiss temperature is much rougher than an ordering temperature, and can have the wrong sign where couplings compete.", "With the same couplings, quantum spins S would have mean-field and Curie–Weiss temperatures (S + 1)/S times as large as these classical ones.", "With a U the couplings and magnons may still be too strong. Classical spins order too low, which can hide that in the temperature.", "The remaining notes are on the crystal's structure and ground state.", "A partly filled 5f shell has several states in r²SCAN, and a calculation can end in one that is up to 0.1 eV per atom above the lowest, with another gap and another ranking of the magnetic orders.", "The ground state's moments on neptunium are the spins alone, without the orbital moments that spin–orbit coupling brings. The real moments on neptunium, and their order, may be quite different, or they may vanish.", "r²SCAN puts the filled 5f levels of neptunium too high and the empty ones too low, so the real gap may be much wider than r²SCAN's, as it was by 1.5 to 2 eV in our tests of three dioxides.", "r²SCAN+U+rVV10 can choose the wrong magnetic order, or give one to a crystal that really has none."], "caution": "Some of these results are doubtful; see the notes after them.", "values": {"neel_temperature_K": null}, "structure": {"cell": {"a": 7.343, "c": 9.018}, "sites": [["Cs", "1a", 0, 0, 0], ["Cs", "2d", "1/3", "2/3", 0.314], ["Cu", "2d", "1/3", "2/3", 0.8979], ["Np", "1b", 0, 0, 0.5], ["Cl", "3e", 0.5, 0, 0], ["Cl", "6i", 0.1684, 0.8316, 0.6656]], "relaxed_in": "r²SCAN+U+rVV10 (U = 3 eV on Cu)", "starting_structure": "a calculated one from the Alexandria database"}, "ground_state": {"method": "r²SCAN+U+rVV10", "program": "dft", "energy_above_hull_meV_per_atom": 39, "magnetic_order": "antiferromagnetic", "kind_of_order_is_decided_in_this_method": false}, "notes_on_the_results": {"notes": ["The fit is too poor for any of the figures below to be given as a value. Such a misfit comes from couplings of more than two spins, from orbitals that are filled differently in different orders, or from longer couplings than could be fitted.", "They are fitted to E = −Σ J e·e over pairs of unit vectors, so a positive J favours parallel spins. There are 2 couplings, out to 9.0 Å, which take in those of longer bonds. Of the couplings, 1 is too small to tell from none, and taken as none. The fit misses the energies by 0.08 meV per spin, where those energies span 0.67 meV per spin. The spins are Np 3.0 μB, by the orders' net moments. Spin–orbit coupling is left out, and the functional describes the f moments of Np badly, so what follows may be far from the truth.", "The chief couplings in meV, each with the first atom's number of such neighbours and how their spins lie: Np–Np −0.14 (6 at 7.34 Å, 67% opposed).", "All of one atom's couplings add up to: Np +0.28 meV. In such a sum each counts as positive where it favours this order. In the model, parallel spins lie 0.57 meV per spin above this order, with the structure held.", "Cooled in UppASD, the model ends in a spiral or canted state, 0.07 meV per spin below this order. That gain is 33.3% of the cooled state's energy. In that state the Np–Np pairs at 7.34 Å that are parallel in this order have a mean cosine of −0.50, and the Np–Np pairs at 7.34 Å that are opposed in this order have a mean cosine of −0.50. The gain is under twice what the fit misses its own energies by, so it doesn't show which state is really lower.", "In a classical Monte Carlo (UppASD) the cooled state orders at 0.51 K, against 1.7 K in mean field. That state isn't the collinear order that was calculated. In one direction its order has next to no stiffness, since its layers or chains are hardly coupled or since couplings cancel, and a lone layer or chain of such spins never quite orders. So the Monte Carlo's figure is only an estimate: the temperature at which the order spreads across the finite sample that was simulated, or across one of its layers. Whether and where the real crystal orders would depend on its anisotropy and on quantum fluctuations, which are left out. The Curie–Weiss temperature is −3.3 K for these classical spins.", "The remaining notes are on the crystal's structure and ground state.", "The crystal's relaxation moved far from the starting structure.", "The magnetic order is undecided, since the lowest states are too close to rank with confidence. The spins lie 7.3 Å or more apart and hardly couple, so they would be paramagnetic at all but the lowest temperatures.", "The gap depends on the order: in r²SCAN+U+rVV10 and on the same k-points, another state, with a net moment of 3.0 μB per formula unit, has a gap that is 0.09 eV narrower.", "The ground state's band edges weren't searched for again with spin–orbit coupling, so its gap with that may be too wide."]}, "run_times": {"this_property": ["r²SCAN+U+rVV10 single point, 6 runs (30 atoms, spin-polarised): from 55 s (36 k-points) to 1.8 min (24 k-points) on 16 vCPUs (Intel Xeon), summing to 7.7 min.", "UppASD, classical Heisenberg Monte Carlo temperature scan with the model's ground state (2 spins and 6 couplings per cell, supercells of some thousands of spins): 27 s on 16 vCPUs (AMD EPYC).", "Together these used 2.2 vCPU-hours."]}}